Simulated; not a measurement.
{"formula": "LiInAs2O7", "space_group": "C2", "property": "refractive index and optical absorption", "method": {"name": "r²SCAN by independent particles, moved to HSE06's gap, without excitons, local fields, phonons or spin–orbit coupling", "program": "dft", "known_error": "In our tests on 54 crystals with direct gaps over 1.2 eV, it missed the refractive index measured below the gap by 3% on average, while Abbe numbers were about a quarter too high, and absorption near the edge was often only half the measured."}, "notes": ["The remaining notes are on the crystal's structure and ground state.", "The gap in r²SCAN is typically 20 to 30% too narrow, by our tests."], "structure": {"cell": {"a": 6.821, "b": 8.671, "c": 4.849, "beta": 103.64}, "sites": [["Li", "2a", 0, 0, 0], ["In", "2a", 0, 0.6217, 0], ["As", "4c", 0.2196, 0.2922, 0.4081], ["O", "2b", 0, 0.2329, 0.5], ["O", "4c", 0.112, 0.8101, 0.2799], ["O", "4c", 0.1986, 0.4599, 0.2387], ["O", "4c", 0.2463, 0.1422, 0.2008]], "relaxed_in": "r²SCAN", "starting_structure": "a calculated one from the Alexandria database"}, "values": {"refractive_index_at_long_wavelengths": 1.75, "electronic_permittivity": 3.05, "refractive_index_at_589_nm": 1.77, "refractive_index_at_589_nm_by_polarisation": {"at 4° from a": 1.76, "nearly perpendicular to the ab plane": 1.77, "along b": 1.79}, "birefringence_at_long_wavelengths": 0.028, "birefringence_at_589_nm": 0.028, "abbe_number": 46, "onset_of_direct_absorption_at_1_per_μm_eV": 4.99, "onset_above_band_gap_eV": 0.22, "onset_of_direct_absorption_at_10_per_μm_eV": 6.0, "direct_absorption_at_589_nm_per_μm": 0, "efficiency_of_an_ideal_solar_cell_0.5_μm_thick_by_direct_absorption_percent": 0.0}, "ground_state": {"method": "r²SCAN", "program": "dft", "energy_above_hull_meV_per_atom": 5, "magnetic_order": "none"}, "notes_on_the_results": {"notes": ["Every transition is moved up by 1.20 eV, which makes the least direct gap 4.89 eV, as in HSE06. The band gap in HSE06 is 4.77 eV, and without phonons nothing is absorbed between the two.", "The transition across r²SCAN's least direct gap, at Γ, is allowed: its Kane energy 2|p|²/m is 1.35 eV, as a mean over polarisations.", "Some polarisation reaches 1 per μm at 4.91 eV, and at 5.34 eV all of them do, a spread of 0.44 eV. The first polarisation lies at 35° from c and the last at 42° from a, 83° apart.", "Up to 12 eV, the mean ε₂, smoothed by 0.1 eV, has peaks of 2.6 at 7.7 eV, 2.2 at 9.2 eV, 3.5 at 10.3 eV and 3.7 at 11.0 eV.", "The onsets share the error of HSE06's gap. In our tests on crystals other than halides to which it gave 4 to 6 eV, HSE06 missed 14 measured band gaps by 0.4 eV on average, nearly always too narrow, and 28 edges of absorption by as much, either way."]}, "run_times": {"this_property": ["HSE06 single point with band energies (11 atoms, 48 k-points, bands at 5 k-points): 18 s on 16 vCPUs (Intel Xeon).", "r²SCAN single point with independent-particle optics (11 atoms, 128 k-points, 76 bands, k·p interpolation between the k-points): 62 s on 4 vCPUs (Intel Xeon).", "r²SCAN single point with independent-particle optics (11 atoms, 128 k-points, 1 k-point for the optics, 19 empty bands): 30 s on 4 vCPUs (Intel Xeon).", "Together these used 11 vCPU-minutes."]}}